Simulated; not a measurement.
{"fragment": "SiH3", "formula": "SiH3", "covered_by": "Si*, 16 in the cell, or 13.7 a nm²", "face": "CoSi(100)", "about": "Part of a network of reactions for the thermal atomic layer deposition of CoSi on itself. The slab was cut from the crystal at rev-vdW-DF2's lattice (a = 4.419 Å), and is 7.5 Å thick, with its lowest 50% of atoms held and Co and Si outermost. In rev-vdW-DF2 it had the lowest surface energy, by only 1 to 3%, of 29 endings of 6 low-index faces that aren't polar, each in its smallest cell, at chemical potentials midway between those of the film's equilibria with its two neighbouring solids. In rev-vdW-DF2's tests of this slab with Cl, CO and an adatom, a finer k-mesh than the energies' moved an energy of adsorption by up to 0.008 eV (0.5%), a wider cell (where the site was the same) by 0.005 eV (0.3%), and more held layers by 0.01 eV (0.7%), where the percentages are of those energies' mean size. The clean slab has no moment in rev-vdW-DF2, but r²SCAN+rVV10 has a magnetic state that is 20 meV an atom lower, which isn't used.", "method": "Plane-wave PAW DFT in our DFT code. rev-vdW-DF2 made the structures and vibrations, from starts that learned potentials proposed, and r²SCAN+rVV10, optB88-vdW and RPBE are single points on those structures. optB88-vdW is close kin to rev-vdW-DF2, so their agreement shows little. RPBE has no dispersion, so it binds large fragments too weakly, to the slab and to each other. A star marks what is adsorbed. Energies are electronic, with no zero-point energy unless they say so. PET-MAD ran with D3 dispersion. The slab is Co48Si48, with its lowest 48 atoms held, in a cell of 1.17 nm² by 27.5 Å, with a dipole correction. Its k-mesh is 2×2 shifted for structures and 3×3 for energies, which are extrapolated from a Gaussian smearing of 0.2 eV. Each energy had a search for lower electronic states. rev-vdW-DF2's also tested for a magnet, and the other methods have spin only where it found one. In a bond or a structure the slab's atoms are marked (s) and the layer's (l), and z is from the slab's highest atom under the layer alone. Atoms count as bonded within 1.22 times the sum of their covalent radii plus 0.1 Å, and hollows of different stacking aren't told apart. Wavenumbers are with the slab held still, so by the reduced mass the stretch of a bond to one of its atoms is too low, by up to about half where that atom is much the lighter. The layer is held still too, so the stretch of a heavy atom's bond to one of its light atoms can be several times too low. The layer serves as the surface. Its atoms stay near their places in the lowest arrangement found in which all touch the slab, and none of the slab's moves by over about 1.8 Å. Each energy is taken against that layer alone. Whatever the equation names is added to the whole layer. Whether such a layer would form, or last at a process's temperature, isn't tested here.", "the_layer_alone_in_rev-vdW-DF2": {"copies_by_their_bonds": {"Si to 1 Co and 1 Si": 6, "Si to 2 Co and 1 Si": 3, "Si to 1 Co": 2, "Si to 2 Co and 2 Si": 2, "Si to 1 Si": 2, "Si to 2 Co and 3 Si": 1}, "contacts_of_bonding_length_between_copies": {"Si–Si": 22}}, "known_errors": ["Against 9 binding energies of H, O and small molecules on Ru, Rh and Ir, derived from measurements, the mean absolute error was 0.33 eV (29% of the mean size) in rev-vdW-DF2, 0.49 (43%) in r²SCAN+rVV10, 0.33 (29%) in optB88-vdW and 0.29 (25%) in RPBE. In rev-vdW-DF2, all of them were too strong. RPBE's error is mostly that of NH₃ and two alkanes, which it binds too weakly or not at all. In rev-vdW-DF2, 7 differences between them of over 0.2 eV (0.61 on average) were 25% off, and 100% had the right sign. So rev-vdW-DF2 missed our pass mark (0.2 eV and 25%, with differences under 50% off and 85% right in sign). Trends between faces are barely tested. No measured case had a halogen, a precursor or a large ligand, or was on Mo or a compound.", "That check is of clean faces. Among spectators only two values were checked, water's binding among O on Ru and CO's barrier to burning among O on Rh (with 0.44 of a layer, against the measured 0.5), and the mean absolute error was 0.18 eV (20% of the mean size) in rev-vdW-DF2, 0.33 (37%) in r²SCAN+rVV10, 0.18 (21%) in optB88-vdW and 0.27 (30%) in RPBE. These are too few for a pass.", "A lower arrangement may exist. A fragment that is no step's reactant has seldom had such a start.", "Of 161 random states and tops on covered faces, a search twice as long from another seed found one lower by over 0.1 eV for 29 (18%), by 1.12 eV at most, and only a higher one for 25. It found one for 1 of the 2 that had none.", "In 14 random cases with no spin in the narrower cells, VASP's r²SCAN+rVV10 gave the saddles' heights over their two ends within 0.008 eV of this program's on average (1.0% of their mean size), and 0.04 eV at worst."], "search": "The learned potential PET-MAD relaxed 32 starts, and then 16 changes to the lowest. Another learned potential relaxed the lowest again, with more starts. DFT relaxed 4 of the proposed structures.", "reaction": "SiH4(g) → SiH3* + 0.5 H2(g)", "its_energy_eV": {"covered": {"rev-vdW-DF2": -0.78, "r²SCAN+rVV10": -0.79, "optB88-vdW": -0.82, "RPBE": -0.59, "range": "0.23 eV, 31% of their mean size (0.04 eV without RPBE)", "signs": "agree"}, "clean": {"rev-vdW-DF2": -1.21, "r²SCAN+rVV10": -1.45, "optB88-vdW": -1.03, "RPBE": -0.65}}, "rise_from_the_clean_face_eV": {"rev-vdW-DF2": 0.43, "r²SCAN+rVV10": 0.66, "optB88-vdW": 0.2, "RPBE": 0.06, "range": "0.60 eV, 178% of their mean size (0.46 eV without RPBE)", "signs": "agree"}, "in_rev-vdW-DF2": {"bonded": "Si to 1 Si", "bonded_on_the_clean_face": "Si to 2 Co and 2 Si; H to 1 Co", "bonds_to_the_slab_Å": {"Si1–Si(l)": [2.35]}, "own_bonds_Å": {"Si1–H2": 1.49, "Si1–H3": 1.49, "Si1–H4": 1.49}, "bader_charge_e": 0.07, "bader_charges_e": {"Si1": 2.0, "H2": -0.64, "H3": -0.64, "H4": -0.64}, "work_function_eV": {"the_layer_alone": 4.54, "with_it": 4.55}, "wavenumbers_cm-1": "55 63 112 283 477 483 834 909 911 2139 2154 2155", "structure_Å": "Si1 0.00 0.00 5.11; H2 -0.17 -1.44 5.45; H3 -1.18 0.77 5.60; H4 1.24 0.52 5.76; Si(l) 0.18 0.26 2.77"}, "run_times": ["a search for a fragment's layers with the learned potential PET-MAD (120 atoms): 4,148 s on 16 vCPUs (AMD EPYC).", "anneals by molecular dynamics, and relaxations with a learned potential, and not DFT (112 atoms): 157 s on one shared H100.", "relaxations with a learned potential, and not DFT, 2 runs (112 to 116 atoms): 2 to 13 s each on one shared H100.", "rev-vdW-DF2 relaxation of a slab in our DFT code, 9 runs (112 to 116 atoms): 84 to 788 s each on 16 vCPUs (AMD EPYC, Intel Xeon).", "rev-vdW-DF2 single point on a slab in our DFT code, with a search for lower electronic states, 4 runs (112 to 116 atoms): 28 to 781 s each on 16 vCPUs (AMD EPYC, Intel Xeon).", "a search for a fragment's poses with the learned potential PET-MAD (116 atoms): 234 s on 16 vCPUs (Intel Xeon).", "r²SCAN+rVV10 single point on a slab in our DFT code, with a search for lower electronic states, 2 runs (112 to 116 atoms): 236 to 271 s each on 16 vCPUs (AMD EPYC, Intel Xeon).", "optB88-vdW single point on a slab in our DFT code, with a search for lower electronic states, 2 runs (112 to 116 atoms): 52 to 56 s each on 16 vCPUs (AMD EPYC, Intel Xeon).", "RPBE single point on a slab in our DFT code, with a search for lower electronic states, 2 runs (112 to 116 atoms): 50 to 97 s each on 16 vCPUs (AMD EPYC).", "rev-vdW-DF2 force constants of an adsorbate by finite differences in our DFT code (116 atoms): 512 s on 16 vCPUs (AMD EPYC)."]}